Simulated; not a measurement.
{"formula": "Mn3Co4Ga", "space_group": "I4/mmm", "property": "Bader charges", "method": {"name": "r²SCAN, with Bader's analysis of the density", "program": "our DFT code", "known_error": "In our tests on over 100 crystals, our DFT code's and VASP's mean charges of an element differed by 0.01 e in the median, and by about 0.3 e at most, in perchlorates, where our DFT code's match a calculation with all the electrons."}, "notes": ["A Bader charge is not an oxidation state: in a salt it's usually smaller, and in an alloy it also counts how the atoms share the space.", "Our own script averages the atoms' charges, and gives any maximum of the density on a bond between two like atoms of a non-metal or metalloid to those atoms.", "Electrons between the atoms, as in an electride, count as an atom's unless the density has a maximum there.", "The remaining notes are on the crystal's structure and ground state.", "r²SCAN puts the magnetic metals Cr, Fe and Co too low in energy beside many of their compounds, so one that has been made can seem unstable, most of all where that element is among its competing phases.", "r²SCAN can give a metal moments that are too large, or that the real one lacks, and can choose the wrong order.", "r²SCAN's large moments on Mn made several metals' volumes over 5% too large in our tests."], "values": {"mean_charges_e": {"Mn": 0.5, "Co": -0.42, "Ga": 0.2}, "mean_basin_volumes_Å3": {"Mn": 10.4, "Co": 12.1, "Ga": 11.8}}, "structure": {"cell": {"a": 4.003, "c": 11.417}, "sites": [["Mn", "2a", 0, 0, 0], ["Mn", "4e", 0, 0, 0.2513], ["Co", "8g", 0, 0.5, 0.1286], ["Ga", "2b", 0, 0, 0.5]], "relaxed_in": "r²SCAN", "starting_structure": "a calculated one from the Alexandria database"}, "ground_state": {"method": "r²SCAN", "program": "our DFT code", "energy_above_hull_meV_per_atom": 46, "magnetic_order": "ferromagnetic"}, "run_times": {"this_property": ["Our DFT code, r²SCAN single point with Bader charges (8 atoms, 864 k-points, spin-polarised): 61 s on 4 vCPUs (AMD EPYC)."]}}